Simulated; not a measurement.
{"formula": "CuFe2I6Br2", "space_group": "P-1", "property": "relaxed structure and formation energy", "method": {"name": "r²SCAN+U+rVV10 (U = 3 eV on Cu and 2.5 eV on Fe)", "program": "dft", "known_error": "On oxides, oxysalts and halides of mono- and divalent Cu in our tests, each left out of the fit of its elements' energies, it missed measured formation enthalpies by 0.02 eV per atom on average. Its competing phases and elements may have used any of our builds. Put on one zero, their energies agreed within 0.13 meV per atom in nine of ten, but about one magnetic run in fifty ended in another state."}, "notes": ["A learned potential took the relaxation's first steps, and DFT finished it. No distortion of lower symmetry was looked for, except any that an order of spins or orbitals brings, so the crystal may be unstable against one.", "The values with spin–orbit coupling rest on a further run, with no atom moved and the spins started along c. All the others leave it out.", "The hull is built from a list of measured and predicted phases of these elements, in the same method. Most of those were relaxed by a learned potential and then loosely by DFT, which in a few left the potential's cell as it was.", "The energies of the metals with a U, and of O₂, F₂ and Cl₂, each have a shift that is fitted to measured formation enthalpies.", "A label such as I1 counts that element's sites, in the structure's order.", "Our list of phases has no other structure of this formula, so none was compared.", "Its gap is called direct or indirect in the zone of the magnetic cell, which is twice as large as the crystal's primitive cell and folds its bands.", "In our tests on five chlorides and bromides, the gap in r²SCAN with a U was up to 1.5 eV too narrow.", "With spin–orbit coupling a gap in r²SCAN+U+rVV10 is usually too narrow, so it needn't be nearer the real one than the gap without.", "r²SCAN+U+rVV10 can choose the wrong magnetic order, or give one to a crystal that really has none."], "caution": "Some of these results are doubtful; see the notes after them.", "values": {"formation_energy_eV_per_atom": -0.245, "energy_above_hull_meV_per_atom": 172, "band_gap_eV": 0.4, "gap_is_direct": false, "least_direct_gap_eV": 0.46, "density_g_per_cm3": 4.41, "volume_Å3_per_atom": 37.56, "magnetic_order": "antiferromagnetic", "kind_of_order_is_decided_in_this_method": false, "net_moment_μB_per_formula_unit": 0.0, "formation_energy_with_spin_orbit_eV_per_atom": -0.24, "band_gap_with_spin_orbit_eV": 0.3, "dimensions_of_bonding": 2, "is_polar": false, "nearest_neighbours_Å": {"Fe–Br": 2.29, "Fe–I": 2.53, "Cu–I": 2.66}, "neighbours": {"Cu": "6 I (2 at 2.66, 2 at 2.67 and 2 at 3.16 Å) [CuI₆ octahedron, uneven bonds, angles 86 to 94°]", "Fe": "1 Br at 2.29 Å and 3 I (1 at 2.53 and 2 at 2.61 Å) [FeBrI₃ tetrahedron, angles 105 to 115°]", "I1": "1 Fe at 2.61 Å and 1 Cu at 2.67 Å (Fe–I–Cu 123°)", "I2": "1 Fe at 2.61 Å and 1 Cu at 2.66 Å (Fe–I–Cu 122°)", "I3": "1 Fe at 2.53 Å and 1 Cu at 3.16 Å (Fe–I–Cu 128°)", "Br": "1 Fe at 2.29 Å"}, "lowest_mixture_of_other_formulas": [{"formula": "FeBr2", "space_group": "P-3m1", "share_of_atoms": 0.273, "formation_energy_eV_per_atom": -0.838, "structure_is_from": "the Materials Project"}, {"formula": "FeI2", "space_group": "C2/m", "share_of_atoms": 0.273, "formation_energy_eV_per_atom": -0.431, "structure_is_from": "the Materials Project"}, {"formula": "I2", "share_of_atoms": 0.25}, {"formula": "Cu4I5", "space_group": "I-4", "share_of_atoms": 0.204, "formation_energy_eV_per_atom": -0.343, "structure_is_from": "OQMD"}], "energy_above_that_mixture_meV_per_atom": 172}, "structure": {"cell": {"a": 6.863, "b": 6.99, "c": 9.642, "alpha": 92.87, "beta": 93.68, "gamma": 116.05}, "sites": [["Cu", "1a", 0, 0, 0], ["Fe", "2i", 0.3341, 0.6745, 0.7382], ["I", "2i", 0.0142, 0.3159, 0.174], ["I", "2i", 0.3186, 0.9833, 0.1628], ["I", "2i", 0.3231, 0.3272, 0.8106], ["Br", "2i", 0.3172, 0.6901, 0.5013]], "relaxed_in": "r²SCAN+U+rVV10 (U = 3 eV on Cu and 2.5 eV on Fe)", "before_relaxation": {"source": "a calculated one from the Alexandria database", "space_group": "P-3", "cell": {"a": 7.127, "c": 9.942}, "sites": [["Cu", "1a", 0, 0, 0], ["Fe", "2d", "1/3", "2/3", 0.251], ["I", "6g", 0.0005, 0.3185, 0.1681], ["Br", "2d", "1/3", "2/3", 0.4813]]}}, "notes_on_the_results": {"notes": ["The crystal's relaxation began in space group P-3 with 11 atoms in the primitive cell, and didn't keep that symmetry.", "Through its 6 I, Cu shares corners with 6 Fe. Through its 3 I and 1 Br, Fe shares corners with 3 Cu.", "The strongest bonds, judged by their lengths, form layers, and the shortest contact between those is I–Br at 3.83 Å.", "The formation energy is relative to Cu's fitted energy, Fe's fitted energy, solid I₂ and solid Br₂.", "The magnetic order is undecided, since the states that were compared may fill their orbitals differently.", "Against the structure on which the magnetic orders were first compared, the lowest one's relaxation strains the crystal by up to 8.2% and shifts atoms by up to 0.24 Å.", "Occupations of the d shells' natural orbitals, out of 1 for each spin, with U = 3 eV on Cu and 2.5 eV on Fe: Cu, majority 1.00 × 3, 0.99 × 2 and minority 1.00 × 3, 0.99, 0.75; Fe, majority 1.00 × 3, 0.99 × 2 and minority 0.32, 0.31, 0.28, 0.13, 0.12.", "The electrons with a U may settle in several states, and this is the lowest that a search found in this cell.", "Spin–orbit coupling changes the gap by at most a third, and on average narrows the direct gaps by under a third of the least one, so the bands are taken not to be inverted by it. Its band edges weren't searched for again with spin–orbit coupling, so its gap with that may be too wide."]}, "run_times": {"relaxation_and_ground_state": ["The learned potential PET-OMat, first guess at the structure, which DFT may not use (11 atoms): 13 s on 4 vCPUs (AMD EPYC).", "r²SCAN+U+rVV10 single point, 9 runs (11 atoms): from 14 s (48 k-points, light settings) to 48 s (40 k-points, light settings) on 4 vCPUs (Intel Xeon), summing to 4.1 min.", "r²SCAN+U+rVV10 single point, 35 runs (spin-polarised): from 7 s (11 atoms, 36 k-points, light settings) to 3.9 min (44 atoms, 10 k-points, light settings) on 16 vCPUs, summing to 23 min.", "r²SCAN+U+rVV10 search for the lowest filling of the orbitals, 3 runs (spin-polarised, light settings): from 1.8 min (22 atoms, 4 k-points) to 6.2 min (11 atoms, 9 k-points) on 4 vCPUs (Intel Xeon), summing to 11 min.", "r²SCAN+U+rVV10 relaxation, 18 runs (spin-polarised): from 18 s (11 atoms, 288 k-points, 2 steps) to 8.8 min (44 atoms, 36 k-points, 8 steps) on 16 vCPUs, summing to 39 min.", "r²SCAN+U+rVV10 single point with band energies, 4 runs (22 atoms, spin-polarised): from 52 s (24 k-points, bands at 15 k-points) to 3.3 min (144 k-points, bands at 30 k-points) on 16 vCPUs, summing to 9.2 min.", "r²SCAN+U+rVV10+SOC single point with band energies (22 atoms, 24 k-points, bands at 15 k-points): 3.1 min on 16 vCPUs (Intel Xeon).", "Together these used 21 vCPU-hours."]}}